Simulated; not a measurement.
{"formula": "AuTeI", "space_group": "P2_1/c", "property": "the gap, split-off energies, and Rashba and valley splittings of an insulator", "method": {"name": "a study of the band edges with spin–orbit coupling, starting from the crystal as relaxed in r²SCAN+rVV10", "program": "dft", "settings": {"functional": "r2SCAN"}, "run_in": "r²SCAN with spin–orbit coupling", "as_run": ["The DFT code calculated the crystal again in r²SCAN with spin–orbit coupling, self-consistently and with no atom moved."], "in_general": "The DFT code finds the band edges self-consistently with spin–orbit coupling, on the ground state's structure. A Rashba or other linear coefficient is half the slope at which the spins' branches part, from where time reversal joins them. In r²SCAN, split-off energies lie typically 5% under the measurements in Carrier and Wei (arXiv:cond-mat/0403409). One giant Rashba splitting matches Sakano's photoemission (arXiv:1205.3005). The gaps are too narrow. The DFT code gives the levels and spins. Our own scripts take their differences and slopes, and take the crystal field out of a split-off energy by Hopfield's model."}, "notes": ["The DFT code calculated the crystal again in r²SCAN with spin–orbit coupling, self-consistently and with no atom moved.", "The crystal has an inversion, which with time reversal keeps every level twofold, so no band's spins are split."], "values": {"band_gap_with_spin–orbit_coupling_in_r²SCAN_in_eV": 0.88, "split-off_energy_of_the_valence_edge_in_r²SCAN_in_eV": null, "spin_splitting_at_the_valence_edge_in_r²SCAN_in_meV": 0, "linear_coefficient_of_the_valence_edge's_spin_splitting_in_r²SCAN_in_eV_Å": 0, "share_of_Rashba's_pattern_in_the_valence_edge's_spins_in_r²SCAN_in_%": 0, "share_of_the_valence_edge's_spins_on_one_axis_in_r²SCAN_in_%": null, "overall_share_of_the_valence_edge's_spins_on_one_axis_in_r²SCAN_in_%": null, "split-off_energy_of_the_conduction_edge_in_r²SCAN_in_eV": null, "spin_splitting_at_the_conduction_edge_in_r²SCAN_in_meV": 0, "linear_coefficient_of_the_conduction_edge's_spin_splitting_in_r²SCAN_in_eV_Å": 0, "share_of_Rashba's_pattern_in_the_conduction_edge's_spins_in_r²SCAN_in_%": 0, "share_of_the_conduction_edge's_spins_on_one_axis_in_r²SCAN_in_%": null, "overall_share_of_the_conduction_edge's_spins_on_one_axis_in_r²SCAN_in_%": null, "valley_splitting_of_the_valence_edge_in_r²SCAN_in_meV": 0}, "structure": {"cell": {"a": 7.282, "b": 7.672, "c": 7.309, "beta": 105.5}, "sites": [["Au", "4e", 0.0312, 0.1372, 0.2663], ["Te", "4e", 0.1764, 0.634, 0.9862], ["I", "4e", 0.3214, 0.0899, 0.1063]], "relaxed_in": "r²SCAN+rVV10", "starting_structure": "a measured one from the Crystallography Open Database"}, "notes_on_the_results": {"notes": ["Band gap with the coupling: 0.88 eV, indirect, from a point near k = (0.19, 0, 0.15) to a point near k = (0, 0.4, 0), against 1.07 eV without it. Here k is in the reciprocal axes of the conventional cell.", "Without the coupling, neither edge is a threefold level that lies clear of the other bands, so no split-off energy is given."]}, "run_times": {"this_calculation": ["r²SCAN single point (12 atoms, 30 k-points): 7 s on 4 vCPUs (AMD EPYC).", "r²SCAN single point (12 atoms, 5×5×5 k-mesh): 15 s on 16 vCPUs (Intel Xeon).", "r²SCAN single point with band energies, 3 runs (12 atoms, 30 k-points): from 13 s (bands at 74 k-points) to 17 s (bands at 79 k-points) on 16 vCPUs, summing to 46 s.", "r²SCAN+SOC single point with band energies (12 atoms, 30 k-points, with a search for the band edges over many further k-points): 37 s on 16 vCPUs (Intel Xeon).", "Together these used 27 vCPU-minutes."]}}